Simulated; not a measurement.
{"formula": "ZrNi5Si2", "space_group": "Immm", "property": "plasma frequency and Fermi velocity", "method": {"name": "r²SCAN", "program": "The DFT code and BoltzTraP2 26.3.1", "known_error": "In our tests on 28 metals, its plasma frequencies missed the measured ones by 13% in the median and were mostly too high, most of all in the magnets Fe and FeSn, at 1.7 and 2.6 times the measured."}, "notes": ["BoltzTraP2 interpolated the bands from 2404 irreducible k-points. The sums over the Fermi surface are at 300 K, without spin–orbit coupling. The plasma frequency is Drude's, unscreened. All electrons are taken to have one mean free path λ, which isn't calculated. Correlations that make electrons heavier are left out."], "values": {"plasma_frequency_eV": 3.01, "rms_fermi_velocity_1e5_m_per_s": 2.63, "resistivity_times_mean_free_path_1e-16_ohm_m2": 16.6, "lowest_plasma_frequency_eV": 2.52, "highest_plasma_frequency_eV": 3.32, "resistivity_times_mean_free_path_along_best_axis_1e-16_ohm_m2": 14.0, "resistivity_times_mean_free_path_along_worst_axis_1e-16_ohm_m2": 23.6}, "structure": {"cell": {"a": 3.464, "b": 6.51, "c": 8.832}, "sites": [["Zr", "2a", 0, 0, 0], ["Ni", "2d", 0.5, 0, 0.5], ["Ni", "8l", 0, 0.1909, 0.3548], ["Si", "4j", 0.5, 0, 0.2494]], "relaxed_in": "r²SCAN", "starting_structure": "a calculated one from the Alexandria database"}, "ground_state": {"method": "r²SCAN", "program": "dft", "energy_above_hull_meV_per_atom": 104, "magnetic_order": "none"}, "notes_on_the_results": {"notes": ["The plasma frequency is 3.32 eV along a, 3.12 along c and 2.52 along b, with a root mean square of 3.01. On their own k-mesh, these sums have 0.62 states per eV and atom at the Fermi level.", "The resistivity times λ is 14.0 × 10⁻¹⁶ Ω m² along a, 15.0 along c and 23.6 along b, with a harmonic mean of 16.6."]}, "run_times": {"this_property": ["r²SCAN single point with band energies (8 atoms, 576 k-points, bands at 144 k-points): 27 s on 4 vCPUs (Intel Xeon).", "r²SCAN single point with band energies, 7 runs (8 atoms, 576 k-points): from 9 s (bands at 320 k-points) to 27 s (bands at 1,202 k-points) on 16 vCPUs, summing to 2.1 min.", "BoltzTraP2, band interpolation and Boltzmann transport, 4 runs (8 atoms, 6 bands): from 4 s (144 irreducible k-points) to 32 s (2,404 irreducible k-points) on 4 vCPUs (AMD EPYC), summing to 47 s.", "Together these used 39 vCPU-minutes."]}}